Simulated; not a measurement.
{"series": "Crystals in Pm-3m with 1 Zn and 1 X in the primitive cell: Hall coefficients", "what_changes": "the element X, and at times its site or the structure's type", "about": "These values are gathered from the members' own records, and the series may have further members that aren't given here. A pair of members is compared in the methods that have both. The methods disagree on it if two put it in opposite orders, each by more than any stated margin, and it's otherwise too close to tell if one is within that margin. Signs are counted likewise. A percentage is null where the mean size is within the margin. Agreement between methods doesn't show that they're right.", "quantities": [{"quantity": "the mean weak-field Hall coefficient at 295 K, for equal mean free paths, in 1e-10 m³/C", "methods_and_checks": ["Plane-wave PAW DFT, on perfect crystals at zero pressure, some of which may really be disordered, or stable only at another pressure or temperature. The main method is r²SCAN. Every method takes the main one's 0 K lattice. The transport is semiclassical, and the scattering isn't calculated: all states are assumed to have equal paths. The mean is a third of the Hall tensor's trace, and is negative for electrons. Our Hall coefficients missed their lab check, which was fixed beforehand for equal paths. In 15 nonmagnetic compounds at room temperature, two of them silicides and none an aluminide, the main method's differed from the measured ones by a median 59%, with one sign wrong, and 5 of 14 elements' signs were wrong too. For equal times the compounds' differed by 57%, with no sign wrong. With the phonons' own scattering they differed by 39%, with no sign wrong, in the 14 that gave a value. Most of the measurements are of films or were read off figures, and three doubtful ones were left out. Other studies of three of our worst misses, which we looked for only afterwards, differ from those used by up to tenfold and lie nearer to ours, so these figures may overstate our errors up to twofold."], "members": [{"member": "ScZn (Pm-3m)", "note": "The mean Hall coefficient's sign depends on the scattering: r²SCAN's for equal paths is the opposite of that for the phonons' own scattering in r²SCAN, and so may be wrong.", "r²SCAN": 1.23, "PBEsol": 1.24, "LAK": 1.25, "HSE06": 1.28}, {"member": "CuZn (Pm-3m)", "r²SCAN": 0.447, "PBEsol": 0.432, "LAK": 0.473, "HSE06": 0.444}, {"member": "RhZn (Pm-3m)", "note": "In HSE06 the program warned of a possible lower state, with a gap or unpaired spins, though true metals can get that warning too. None was searched for.", "r²SCAN": 1.59, "PBEsol": 1.66, "LAK": 1.58, "HSE06": 1.35, "r²SCAN with spin–orbit coupling": 1.65}, {"member": "AgZn (Pm-3m)", "note": "The mean Hall coefficient's sign depends on the scattering: r²SCAN's for equal paths is the opposite of that for the phonons' own scattering in RPBE, and so may be wrong.", "r²SCAN": 0.49, "PBEsol": 0.475, "LAK": 0.514, "HSE06": 0.507, "r²SCAN with spin–orbit coupling": 0.483}, {"member": "LaZn (Pm-3m)", "note": "Its lattice has imaginary harmonic phonons at 295 K in r²SCAN and PBEsol, of up to 1.6i meV. Whether the real crystal keeps this structure wasn't calculated. In r²SCAN and PBEsol the program warned that its phonons hadn't converged with their meshes. In r²SCAN its bands' parts of the mean Hall coefficient for equal paths nearly cancel, so unequal scattering could change even its sign.", "r²SCAN": -1.01, "PBEsol": -0.991, "LAK": -1.03, "HSE06": -1.33, "r²SCAN with spin–orbit coupling": -1.38}, {"member": "LuZn (Pm-3m)", "note": "The mean Hall coefficient's sign depends on the scattering: r²SCAN's for equal paths is the opposite of that for the phonons' own scattering in r²SCAN, PBEsol and RPBE, and so may be wrong.", "r²SCAN": 1.17, "PBEsol": 0.816, "LAK": 1.24, "HSE06": 1.14, "r²SCAN with spin–orbit coupling": 1.09}, {"member": "AuZn (Pm-3m)", "note": "Its lattice has imaginary harmonic phonons at 295 K in PBEsol and RPBE, of up to 1.2i meV. Whether the real crystal keeps this structure wasn't calculated.", "r²SCAN": 0.426, "PBEsol": 0.419, "LAK": 0.424, "HSE06": 0.462, "r²SCAN with spin–orbit coupling": 0.394}], "agreement": {"margin": 0.05, "all methods": {"on_each_member's_sign": {"agree": 7, "disagree": 0}, "on_each_pair's_order": {"agree": 17, "disagree": 0, "too_close_to_tell": 4}}, "PBEsol against r²SCAN": {"on_each_member's_sign": {"agree": 7, "disagree": 0}, "on_each_pair's_order": {"agree": 19, "disagree": 0, "too_close_to_tell": 2}, "mean_difference": -0.0417, "mean_absolute_difference_as_percent_of_the_mean_size": 7.7, "mean_absolute_difference_in_changes_between_members_as_percent_of_their_mean_size": 13.5}, "LAK against r²SCAN": {"on_each_member's_sign": {"agree": 7, "disagree": 0}, "on_each_pair's_order": {"agree": 18, "disagree": 0, "too_close_to_tell": 3}, "mean_difference": 0.0154, "mean_absolute_difference_as_percent_of_the_mean_size": 2.7, "mean_absolute_difference_in_changes_between_members_as_percent_of_their_mean_size": 3.6}, "HSE06 against r²SCAN": {"on_each_member's_sign": {"agree": 7, "disagree": 0}, "on_each_pair's_order": {"agree": 18, "disagree": 0, "too_close_to_tell": 3}, "mean_difference": -0.07, "mean_absolute_difference_as_percent_of_the_mean_size": 10.9, "mean_absolute_difference_in_changes_between_members_as_percent_of_their_mean_size": 16.9}, "r²SCAN with spin–orbit coupling against r²SCAN": {"on_each_member's_sign": {"agree": 5, "disagree": 0}, "on_each_pair's_order": {"agree": 10, "disagree": 0}, "mean_difference": -0.0858, "mean_absolute_difference_as_percent_of_the_mean_size": 11.7, "mean_absolute_difference_in_changes_between_members_as_percent_of_their_mean_size": 15.7}}}, {"quantity": "the mean weak-field Hall coefficient at 295 K, for equal relaxation times, in 1e-10 m³/C", "methods_and_checks": ["Plane-wave PAW DFT, on perfect crystals at zero pressure, some of which may really be disordered, or stable only at another pressure or temperature. The main method is r²SCAN. Every method takes the main one's 0 K lattice. The transport is semiclassical, and the scattering isn't calculated: all states are assumed to have equal times. The mean is a third of the Hall tensor's trace, and is negative for electrons. Our Hall coefficients missed their lab check, which was fixed beforehand for equal paths. In 15 nonmagnetic compounds at room temperature, two of them silicides and none an aluminide, the main method's differed from the measured ones by a median 59%, with one sign wrong, and 5 of 14 elements' signs were wrong too. For equal times the compounds' differed by 57%, with no sign wrong. With the phonons' own scattering they differed by 39%, with no sign wrong, in the 14 that gave a value. Most of the measurements are of films or were read off figures, and three doubtful ones were left out. Other studies of three of our worst misses, which we looked for only afterwards, differ from those used by up to tenfold and lie nearer to ours, so these figures may overstate our errors up to twofold."], "members": [{"member": "ScZn (Pm-3m)", "note": "The mean Hall coefficient's sign depends on the scattering: r²SCAN's for equal paths is the opposite of that for the phonons' own scattering in r²SCAN, and so may be wrong.", "r²SCAN": 1.24, "PBEsol": 1.44, "LAK": 1.21, "HSE06": 1.13}, {"member": "CuZn (Pm-3m)", "r²SCAN": 0.126, "PBEsol": 0.112, "LAK": 0.16, "HSE06": 0.075}, {"member": "RhZn (Pm-3m)", "note": "In HSE06 the program warned of a possible lower state, with a gap or unpaired spins, though true metals can get that warning too. None was searched for.", "r²SCAN": 1.44, "PBEsol": 1.51, "LAK": 1.4, "HSE06": 1.19, "r²SCAN with spin–orbit coupling": 1.49}, {"member": "AgZn (Pm-3m)", "note": "The mean Hall coefficient's sign depends on the scattering: r²SCAN's for equal paths is the opposite of that for the phonons' own scattering in RPBE, and so may be wrong.", "r²SCAN": 0.044, "PBEsol": 0.034, "LAK": 0.074, "HSE06": 0.05, "r²SCAN with spin–orbit coupling": 0.034}, {"member": "LaZn (Pm-3m)", "note": "Its lattice has imaginary harmonic phonons at 295 K in r²SCAN and PBEsol, of up to 1.6i meV. Whether the real crystal keeps this structure wasn't calculated. In r²SCAN and PBEsol the program warned that its phonons hadn't converged with their meshes. In r²SCAN its bands' parts of the mean Hall coefficient for equal paths nearly cancel, so unequal scattering could change even its sign.", "r²SCAN": -2.31, "PBEsol": -1.8, "LAK": -2.63, "HSE06": -2.52, "r²SCAN with spin–orbit coupling": -2.82}, {"member": "LuZn (Pm-3m)", "note": "The mean Hall coefficient's sign depends on the scattering: r²SCAN's for equal paths is the opposite of that for the phonons' own scattering in r²SCAN, PBEsol and RPBE, and so may be wrong.", "r²SCAN": 0.989, "PBEsol": 0.655, "LAK": 0.821, "HSE06": 0.756, "r²SCAN with spin–orbit coupling": 1.06}, {"member": "AuZn (Pm-3m)", "note": "Its lattice has imaginary harmonic phonons at 295 K in PBEsol and RPBE, of up to 1.2i meV. Whether the real crystal keeps this structure wasn't calculated.", "r²SCAN": 0.143, "PBEsol": 0.153, "LAK": 0.131, "HSE06": 0.147, "r²SCAN with spin–orbit coupling": 0.083}], "agreement": {"margin": 0.05, "all methods": {"on_each_member's_sign": {"agree": 6, "disagree": 0, "too_close_to_tell": 1}, "on_each_pair's_order": {"agree": 18, "disagree": 0, "too_close_to_tell": 3}}, "PBEsol against r²SCAN": {"on_each_member's_sign": {"agree": 6, "disagree": 0, "too_close_to_tell": 1}, "on_each_pair's_order": {"agree": 20, "disagree": 0, "too_close_to_tell": 1}, "mean_difference": 0.0617, "mean_absolute_difference_as_percent_of_the_mean_size": 18.2, "mean_absolute_difference_in_changes_between_members_as_percent_of_their_mean_size": 21.0}, "LAK against r²SCAN": {"on_each_member's_sign": {"agree": 6, "disagree": 0, "too_close_to_tell": 1}, "on_each_pair's_order": {"agree": 20, "disagree": 0, "too_close_to_tell": 1}, "mean_difference": -0.0723, "mean_absolute_difference_as_percent_of_the_mean_size": 10.1, "mean_absolute_difference_in_changes_between_members_as_percent_of_their_mean_size": 10.2}, "HSE06 against r²SCAN": {"on_each_member's_sign": {"agree": 6, "disagree": 0, "too_close_to_tell": 1}, "on_each_pair's_order": {"agree": 19, "disagree": 0, "too_close_to_tell": 2}, "mean_difference": -0.121, "mean_absolute_difference_as_percent_of_the_mean_size": 13.7, "mean_absolute_difference_in_changes_between_members_as_percent_of_their_mean_size": 9.7}, "r²SCAN with spin–orbit coupling against r²SCAN": {"on_each_member's_sign": {"agree": 4, "disagree": 0, "too_close_to_tell": 1}, "on_each_pair's_order": {"agree": 9, "disagree": 0, "too_close_to_tell": 1}, "mean_difference": -0.0918, "mean_absolute_difference_as_percent_of_the_mean_size": 14.2, "mean_absolute_difference_in_changes_between_members_as_percent_of_their_mean_size": 15.1}}}, {"quantity": "the mean weak-field Hall coefficient at 295 K, for the phonons' own scattering, in 1e-10 m³/C", "methods_and_checks": ["Plane-wave PAW DFT, on perfect crystals at zero pressure, some of which may really be disordered, or stable only at another pressure or temperature. The main method is r²SCAN. The linearised Boltzmann equation was solved at 295 K, at each functional's own 0 K lattice and without spin–orbit coupling, with harmonic phonons and their couplings from density-functional perturbation theory. It leaves out thermal expansion, anharmonicity, defects and all other scattering. The mean is a third of the Hall tensor's trace, and is negative for electrons. Our Hall coefficients missed their lab check, which was fixed beforehand for equal paths. In 15 nonmagnetic compounds at room temperature, two of them silicides and none an aluminide, the main method's differed from the measured ones by a median 59%, with one sign wrong, and 5 of 14 elements' signs were wrong too. For equal times the compounds' differed by 57%, with no sign wrong. With the phonons' own scattering they differed by 39%, with no sign wrong, in the 14 that gave a value. Most of the measurements are of films or were read off figures, and three doubtful ones were left out. Other studies of three of our worst misses, which we looked for only afterwards, differ from those used by up to tenfold and lie nearer to ours, so these figures may overstate our errors up to twofold."], "members": [{"member": "ScZn (Pm-3m)", "note": "In r²SCAN, PBEsol and RPBE the program puts the Hall tensor's numerical error at over 5%.", "r²SCAN": -0.051, "PBEsol": 0.048, "RPBE": 0.042}, {"member": "CuZn (Pm-3m)", "note": "In r²SCAN and RPBE the program puts the Hall tensor's numerical error at over 5%.", "r²SCAN": 0.091, "PBEsol": 0.095, "RPBE": -0.005}, {"member": "RhZn (Pm-3m)", "note": "In HSE06 the program warned of a possible lower state, with a gap or unpaired spins, though true metals can get that warning too. None was searched for.", "r²SCAN": 1.55, "PBEsol": 1.64, "RPBE": 1.65}, {"member": "AgZn (Pm-3m)", "note": "In PBEsol the program puts the Hall tensor's numerical error at over 5%. With the phonons' scattering, the methods disagree on the mean Hall coefficient's sign.", "r²SCAN": 0.057, "PBEsol": 0.098, "RPBE": -0.081}, {"member": "LaZn (Pm-3m)", "note": "Its lattice has imaginary harmonic phonons at 295 K in r²SCAN and PBEsol, of up to 1.6i meV. Whether the real crystal keeps this structure wasn't calculated. In r²SCAN and PBEsol the program warned that its phonons hadn't converged with their meshes. There's no value in r²SCAN and PBEsol.", "RPBE": -3.32}, {"member": "LuZn (Pm-3m)", "note": "In r²SCAN and PBEsol the program puts the Hall tensor's numerical error at over 5%.", "r²SCAN": -0.093, "PBEsol": -0.164, "RPBE": -0.895}, {"member": "AuZn (Pm-3m)", "note": "Its lattice has imaginary harmonic phonons at 295 K in PBEsol and RPBE, of up to 1.2i meV. Whether the real crystal keeps this structure wasn't calculated. In r²SCAN the program warned that its phonons hadn't converged with their meshes. There's no value in PBEsol and RPBE.", "r²SCAN": 0.513}], "agreement": {"margin": 0.05, "all methods": {"on_each_member's_sign": {"agree": 2, "disagree": 1, "too_close_to_tell": 2}, "on_each_pair's_order": {"agree": 6, "disagree": 1, "too_close_to_tell": 3}}, "RPBE against r²SCAN": {"on_each_member's_sign": {"agree": 2, "disagree": 1, "too_close_to_tell": 2}, "on_each_pair's_order": {"agree": 6, "disagree": 1, "too_close_to_tell": 3}, "mean_difference": -0.169, "mean_absolute_difference_as_percent_of_the_mean_size": 66.7, "mean_absolute_difference_in_changes_between_members_as_percent_of_their_mean_size": 59.4}, "PBEsol against r²SCAN": {"on_each_member's_sign": {"agree": 4, "disagree": 0, "too_close_to_tell": 1}, "on_each_pair's_order": {"agree": 6, "disagree": 0, "too_close_to_tell": 4}, "mean_difference": 0.0326, "mean_absolute_difference_as_percent_of_the_mean_size": 16.6, "mean_absolute_difference_in_changes_between_members_as_percent_of_their_mean_size": 12.4}}}, {"quantity": "the transverse magnetoresistance at 295 K, in 10 T and for a path of 10 nm, in %", "methods_and_checks": ["Plane-wave PAW DFT, on perfect crystals at zero pressure, some of which may really be disordered, or stable only at another pressure or temperature. The main method is r²SCAN. Every method takes the main one's 0 K lattice. The transport is semiclassical, and the scattering isn't calculated: all states are assumed to have equal paths. It's a mean over three axes at right angles, and has no lab check."], "members": [{"member": "ScZn (Pm-3m)", "r²SCAN": 0.94, "PBEsol": 1.1, "LAK": 0.86, "HSE06": 0.81}, {"member": "CuZn (Pm-3m)", "r²SCAN": 0.72, "PBEsol": 0.74, "LAK": 0.7, "HSE06": 0.8}, {"member": "RhZn (Pm-3m)", "note": "In HSE06 the program warned of a possible lower state, with a gap or unpaired spins, though true metals can get that warning too. None was searched for.", "r²SCAN": 0.19, "PBEsol": 0.22, "LAK": 0.2, "HSE06": 0.3, "r²SCAN with spin–orbit coupling": 0.17}, {"member": "AgZn (Pm-3m)", "r²SCAN": 0.61, "PBEsol": 0.62, "LAK": 0.55, "HSE06": 0.64, "r²SCAN with spin–orbit coupling": 0.55}, {"member": "LaZn (Pm-3m)", "note": "Its lattice has imaginary harmonic phonons at 295 K in r²SCAN and PBEsol, of up to 1.6i meV. Whether the real crystal keeps this structure wasn't calculated. In r²SCAN and PBEsol the program warned that its phonons hadn't converged with their meshes.", "r²SCAN": 0.65, "PBEsol": 0.78, "LAK": 0.54, "HSE06": 0.5, "r²SCAN with spin–orbit coupling": 0.5}, {"member": "LuZn (Pm-3m)", "r²SCAN": 1.4, "PBEsol": 1.6, "LAK": 1.3, "HSE06": 1.3, "r²SCAN with spin–orbit coupling": 1.1}, {"member": "AuZn (Pm-3m)", "note": "Its lattice has imaginary harmonic phonons at 295 K in PBEsol and RPBE, of up to 1.2i meV. Whether the real crystal keeps this structure wasn't calculated.", "r²SCAN": 0.39, "PBEsol": 0.4, "LAK": 0.38, "HSE06": 0.39, "r²SCAN with spin–orbit coupling": 0.33}], "agreement": {"margin": 0.01, "all methods": {"on_each_member's_sign": {"agree": 7, "disagree": 0}, "on_each_pair's_order": {"agree": 18, "disagree": 2, "too_close_to_tell": 1}}, "PBEsol against r²SCAN": {"on_each_member's_sign": {"agree": 7, "disagree": 0}, "on_each_pair's_order": {"agree": 20, "disagree": 1}, "mean_difference": 0.08, "mean_absolute_difference_as_percent_of_the_mean_size": 11.4, "mean_absolute_difference_in_changes_between_members_as_percent_of_their_mean_size": 20.2}, "LAK against r²SCAN": {"on_each_member's_sign": {"agree": 7, "disagree": 0}, "on_each_pair's_order": {"agree": 20, "disagree": 0, "too_close_to_tell": 1}, "mean_difference": -0.0529, "mean_absolute_difference_as_percent_of_the_mean_size": 8.0, "mean_absolute_difference_in_changes_between_members_as_percent_of_their_mean_size": 12.4}, "HSE06 against r²SCAN": {"on_each_member's_sign": {"agree": 7, "disagree": 0}, "on_each_pair's_order": {"agree": 19, "disagree": 1, "too_close_to_tell": 1}, "mean_difference": -0.0229, "mean_absolute_difference_as_percent_of_the_mean_size": 12.2, "mean_absolute_difference_in_changes_between_members_as_percent_of_their_mean_size": 27.5}, "r²SCAN with spin–orbit coupling against r²SCAN": {"on_each_member's_sign": {"agree": 5, "disagree": 0}, "on_each_pair's_order": {"agree": 9, "disagree": 1}, "mean_difference": -0.118, "mean_absolute_difference_as_percent_of_the_mean_size": 18.2, "mean_absolute_difference_in_changes_between_members_as_percent_of_their_mean_size": 24.3}}}]}